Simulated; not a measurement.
{"formula": "BaFeGaAl2", "space_group": "P4/mmm", "property": "magnetic moments under pressure", "method": {"name": "r²SCAN, from cells of slightly less and more volume with the shape and atoms relaxed, at 0 K", "program": "dft", "known_error": "In our tests of r²SCAN on three strongly magnetic metals, the net moment's fall with pressure was within 12% of the measured one in two of them, but three times too small in YFe₂, and in 29 crystals whose d ln m/d ln V was 1 or more, another meta-GGA found no magnetic order in half, and typically differed by a factor of two in the rest."}, "notes": ["The remaining notes are on the crystal's structure and ground state.", "r²SCAN puts the magnetic metals Cr, Fe and Co too low in energy beside many of their compounds, so one that has been made can seem unstable, most of all where that element is among its competing phases.", "r²SCAN can give a metal moments that are too large, or that the real one lacks, and can choose the wrong order."], "structure": {"cell": {"a": 4.723, "c": 4.745}, "sites": [["Ba", "1a", 0, 0, 0], ["Fe", "1d", 0.5, 0.5, 0.5], ["Ga", "1c", 0.5, 0.5, 0], ["Al", "2e", 0, 0.5, 0.5]], "relaxed_in": "r²SCAN", "starting_structure": "a calculated one from the Alexandria database"}, "values": {"log_moment_slope_with_log_volume": 2.84, "hydrostatic_bulk_modulus_GPa": 58.1}, "ground_state": {"method": "r²SCAN", "program": "dft", "energy_above_hull_meV_per_atom": 165, "magnetic_order": "antiferromagnetic"}, "notes_on_the_results": {"notes": ["With 2% less and more volume (steps of 0.02 in ln V), and the shape and atoms relaxed, in the same magnetic order, the pressure changes by +1.21 and −1.11 GPa, which is a bulk modulus of 58.1 GPa. Each 1% of volume changes a by 0.34% and c by 0.32%.", "The integral of the spin density's size, which is 0.46 μB per atom, changes by −5.95% when squeezed and by +5.43% when stretched, so d ln m/d ln V is 2.84."]}, "run_times": {"this_property": ["r²SCAN relaxation in a fixed cell, 5 runs (10 atoms, 432 k-points, spin-polarised, 1 step): 11 to 20 s each on 16 vCPUs (Intel Xeon), summing to 83 s."]}}